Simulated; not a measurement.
{"formula": "YMoB4", "space_group": "Pbam", "property": "point defect", "of": {"defect": "interstitial H"}, "method": {"name": "HSE06 supercell at one k-point, with the atoms held where r²SCAN left them after a search in PBEsol, and corrected for its size", "program": "VASP 6.6.1, with our DFT code for the band gap and the permittivities, and pydefect 0.10.1 for the correction", "known_error": "Hydrogen's levels were 0.09 eV from measured ones on average in eight semiconductors."}, "notes": ["Charges from +1 to −1 were calculated, in a supercell of 96 atoms whose images lie 9.4 Å apart. There, at one mean-value k-point, away from Γ, VASP relaxed 13 defect structures with PBEsol, and then, with r²SCAN, the best at each charge that the defect held. A relaxation stops, often at its first step in the second functional, once it is predicted to gain under 4 meV more in the first or 8 meV in the second, and that gain is counted. One that runs out of steps may have up to 50 meV left. The size correction (after Kumagai and Oba) uses a static permittivity of 29 to 34 by axis, from our DFT code's perturbation theory with r²SCAN. That functional gives this crystal a direct gap of only 0.46 eV, so the permittivity is a rough one, from a coarse k-mesh that avoids the points of high symmetry.", "Only its likeliest places were calculated, so a lower one may have been missed. Only the nearest neighbours are listed, so longer bonds may be left out.", "A shallow level's depth isn't the hybrid's own, since the model takes its mass and permittivity from the study in r²SCAN.", "The remaining notes are on the crystal's structure and ground state.", "In an intermetallic compound, boride, carbide or silicide of a transition metal, the gap in r²SCAN can be too wide as well as too narrow."], "caution": "Some of these results are doubtful; see the notes after them.", "structure": {"cell": {"a": 6.024, "b": 11.638, "c": 3.623}, "sites": [["Y", "4g", 0.1272, 0.1496, 0], ["Mo", "4g", 0.1285, 0.417, 0], ["B", "4h", 0.0241, 0.6933, 0.5], ["B", "4h", 0.1138, 0.5473, 0.5], ["B", "4h", 0.1339, 0.9682, 0.5], ["B", "4h", 0.2141, 0.8142, 0.5]], "relaxed_in": "r²SCAN", "starting_structure": "a measured one from the Crystallography Open Database"}, "values": {"host_band_gap_eV": 0.53, "stable_charges": [1, 0], "transition_levels": [{"charges": "+1/0", "above_valence_band_eV": 0.53, "below_conduction_band_eV": 0.0, "kind": "shallow donor"}]}, "ground_state": {"method": "r²SCAN", "program": "our DFT code", "energy_above_hull_meV_per_atom": 0, "magnetic_order": "none"}, "notes_on_the_results": {"notes": ["VASP then ran HSE06 on two of the defect's structures and on the perfect cell, with the atoms held. Those are the states that were stable in r²SCAN or might become so, and the hybrid hasn't tested any other charge. The valence-band top is the perfect cell's highest level, moved by r²SCAN's step from its k-point to the true top, and the gap of 0.5 eV is HSE06's by our DFT code.", "As the Fermi level rises through the gap, the defect's charge goes from +1 to 0. (+1/0) is shallow: no deeper state of its electron was found, and a hydrogen-like model with a calculated band mass of 0.49 free-electron masses binds it by under 0.01 eV. No negative state was found to be stable in the gap.", "Counting from the valence-band top, the study from r²SCAN's energies, in the same gap, has (+1/0) shallow, under 0.01 eV from the conduction-band bottom by a hydrogen-like model.", "At a charge of +1, it has 1 B at 1.43 Å and 1 Mo at 1.73 Å.", "In HSE06 some of the charge is in a band at a charge of 0, so that state is left out.", "These further numbers aren't settled. A state at a charge of 0 isn't counted, since some of the charge is in a band. If it is counted, then by HSE06's own states, at +1 and 0, (+1/0) lies 0.22 eV inside the conduction band. The energy of so spread an electron depends on the cell. At its one k-point, the perfect crystal's lowest empty level lies 0.47 eV above the conduction-band bottom, and the electron gains up to 0.13 eV by exchange with itself."]}, "run_times": {"this_property": ["Our DFT code, r²SCAN single point (24 atoms, 32 k-points): 6 s on 4 vCPUs (AMD EPYC 9R45).", "Our DFT code, HSE06 single point with band energies (24 atoms, 64 k-points, bands at 6 k-points): 3.3 min on 16 vCPUs (Intel Xeon).", "Our DFT code, r²SCAN single point with band energies (24 atoms, 72 k-points, bands at 4 k-points): 10 s on 4 vCPUs (AMD EPYC).", "Our DFT code, r²SCAN DFPT permittivity and Born charges with their ground state (24 atoms, 30 k-points): 3.0 min on 16 vCPUs (Intel Xeon).", "Our DFT code, r²SCAN DFPT Γ-point phonons with their ground state (24 atoms, 30 k-points): 32 min on 16 vCPUs (Intel Xeon).", "pydefect, finite-size charge corrections, 14 runs: 2 to 3 s each on 4 vCPUs, summing to 31 s.", "Its runs, timed or not, include those on the perfect crystal, and the semilocal search for the defect's structures."]}}